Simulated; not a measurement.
{"material": "amorphous Sc₀.₈Si₀.₂O₀.₉₇N₀.₄₂ on GaN", "family": "amorphous insulators on GaN and silicon carbide", "design": {"channel": "GaN", "host": "Sc", "guest": "Si", "share": 0.2, "nitrogen": 0.3}, "what": "one periodic stack of amorphous Sc₀.₈Si₀.₂O₀.₉₇N₀.₄₂ and GaN(0001), with two interfaces", "formula": "Ga120Sc40H18N144O53Si10", "method": "Quenched from the melt with the learned potential PET-MAD, and partly relaxed in r²SCAN with the channel's inner planes held. The barriers use this stack's line-up, HSE06 edges for the channel, and dielectric-dependent PBE0 edges for the vibrating glass. The channel is two mirrored halves, whose backs are capped with hydrogen and face each other across a gap.", "check_against_measurements": {"summary": "Barriers for holes were compared with 18 photoemission values from three groups, mostly of simple oxides on GaN. A change of insulator within one group's values was 0.63 eV off, against 1.03 eV for predicting no change, but among the metal oxides alone it was hardly better than predicting no change. Barriers for electrons failed the same check (1.6 eV off, no better than no change), and oxynitrides, the interface's own dipole and the other properties are unchecked.", "properties": {"barrier for holes": {"bar": "missed, with an error in a change of 0.63 eV, where 0.5 was allowed and predicting no change gives 1.03", "least_change_taken_as_resolved": "0.65 eV"}}, "failed": {"barrier for electrons": "an error in a change of 1.63 eV, against a bar of 0.50 and 1.60 for predicting no change"}}, "known_limit": "Against 12 measured cases on GaN and SiC, ten of this method's conduction edges were within about 0.8 eV, as often high as low. MgO's was about 3 eV too low, and that of an oxide of Al and Ti 1.5 eV too high. So a change in the barrier for electrons between insulators was no better than predicting none.", "caveats": ["By our own rule, a cell is partly crystallised if its cations' strongest Bragg peak is over half a perfect crystal's. Glassy ones have 0.15 to 0.4 of it, and some lie between.", "The hybrid's gaps of these glasses can miss those of real films by about 2 eV either way. Silica's is 9.9 eV against a measured 8.9 (Afanas'ev and Stesmans, 2000), and MgO's barriers on GaN are 2.3 eV for holes and 0.1 for electrons, against a measured 1.2 and 2.8 (Supardan and colleagues, 2019)."], "quench_ps": 13.8, "partly_crystallised": false, "strongest_bragg_peak_of_the_cations": 0.262, "barriers_ev": {"electrons": 1.699, "holes": -0.136}, "r2scan_gap_at_one_k_point_ev": 1.457, "largest_force_left_ev_angstrom": 0.094, "structure_from_learned_potential": {"lattice_angstrom": [[9.567, 5.524, 0.0], [-9.567, 5.524, 0.0], [0.0, 0.0, 46.195]], "sites_fractional": [["Ga", 0.998, 0.4975, 0.6059], ["Ga", 0.1647, 0.8324, 0.6073], ["Ga", 0.9976, 0.9952, 0.6079], ["Ga", 0.1675, 0.3351, 0.6087], ["Ga", 0.3312, 0.6641, 0.6033], ["Ga", 0.3306, 0.163, 0.6081], ["Ga", 0.4959, 0.4982, 0.6084], ["Ga", 0.6622, 0.8281, 0.6047], ["Ga", 0.499, 0.0005, 0.6062], ["Ga", 0.6659, 0.3324, 0.6084], ["Ga", 0.8311, 0.6656, 0.6066], ["Ga", 0.8358, 0.1697, 0.6059], ["N", 0.1642, 0.6653, 0.5927], ["N", 0.3326, 0.9998, 0.5933], ["N", 0.1641, 0.1642, 0.5947], ["N", 0.3326, 0.4977, 0.5923], ["N", 0.4999, 0.8353, 0.5921], ["N", 0.4976, 0.3316, 0.5948], ["N", 0.6636, 0.663, 0.593], ["N", 0.831, 0.9977, 0.5942], ["N", 0.666, 0.1672, 0.5934], ["N", 0.8297, 0.4978, 0.5932], ["N", 0.9978, 0.8305, 0.5928], ["N", 0.0024, 0.3334, 0.593], ["Ga", 0.1659, 0.6668, 0.5506], ["Ga", 0.3331, 0.0002, 0.5511], ["Ga", 0.1665, 0.1665, 0.5519], ["Ga", 0.3333, 0.4987, 0.5507], ["Ga", 0.5003, 0.8342, 0.5501], ["Ga", 0.4997, 0.3329, 0.5518], ["Ga", 0.666, 0.6654, 0.5508], ["Ga", 0.8337, 0.9999, 0.5512], ["Ga", 0.6667, 0.1673, 0.551], ["Ga", 0.8323, 0.4995, 0.5511], ["Ga", 0.9997, 0.8331, 0.551], ["Ga", 0.0015, 0.3339, 0.5509], ["N", 0.0, 0.5, 0.5373], ["N", 0.1667, 0.8333, 0.5373], ["N", 0.0, 0.0, 0.5373], ["N", 0.1667, 0.3333, 0.5373], ["N", 0.3333, 0.6667, 0.5373], ["N", 0.3333, 0.1667, 0.5373], ["N", 0.5, 0.5, 0.5373], ["N", 0.6667, 0.8333, 0.5373], ["N", 0.5, 0.0, 0.5373], ["N", 0.6667, 0.3333, 0.5373], ["N", 0.8333, 0.6667, 0.5373], ["N", 0.8333, 0.1667, 0.5373], ["Ga", 0.0, 0.5, 0.4949], ["Ga", 0.1667, 0.8333, 0.4949], ["Ga", 0.0, 0.0, 0.4949], ["Ga", 0.1667, 0.3333, 0.4949], ["Ga", 0.3333, 0.6667, 0.4949], ["Ga", 0.3333, 0.1667, 0.4949], ["Ga", 0.5, 0.5, 0.4949], ["Ga", 0.6667, 0.8333, 0.4949], ["Ga", 0.5, 0.0, 0.4949], ["Ga", 0.6667, 0.3333, 0.4949], ["Ga", 0.8333, 0.6667, 0.4949], ["Ga", 0.8333, 0.1667, 0.4949], ["N", 0.1667, 0.6667, 0.4811], ["N", 0.3333, 1.0, 0.4811], ["N", 0.1667, 0.1667, 0.4811], ["N", 0.3333, 0.5, 0.4811], ["N", 0.5, 0.8333, 0.4811], ["N", 0.5, 0.3333, 0.4811], ["N", 0.6667, 0.6667, 0.4811], ["N", 0.8333, 1.0, 0.4811], ["N", 0.6667, 0.1667, 0.4811], ["N", 0.8333, 0.5, 0.4811], ["N", 0.0, 0.8333, 0.4811], ["N", 1.0, 0.3333, 0.4811], ["Ga", 0.1667, 0.6667, 0.4387], ["Ga", 0.3333, 1.0, 0.4387], ["Ga", 0.1667, 0.1667, 0.4387], ["Ga", 0.3333, 0.5, 0.4387], ["Ga", 0.5, 0.8333, 0.4387], ["Ga", 0.5, 0.3333, 0.4387], ["Ga", 0.6667, 0.6667, 0.4387], ["Ga", 0.8333, 1.0, 0.4387], ["Ga", 0.6667, 0.1667, 0.4387], ["Ga", 0.8333, 0.5, 0.4387], ["Ga", 0.0, 0.8333, 0.4387], ["Ga", 1.0, 0.3333, 0.4387], ["N", 0.0, 0.5, 0.4249], ["N", 0.1667, 0.8333, 0.4249], ["N", 0.0, 0.0, 0.4249], ["N", 0.1667, 0.3333, 0.4249], ["N", 0.3333, 0.6667, 0.4249], ["N", 0.3333, 0.1667, 0.4249], ["N", 0.5, 0.5, 0.4249], ["N", 0.6667, 0.8333, 0.4249], ["N", 0.5, 0.0, 0.4249], ["N", 0.6667, 0.3333, 0.4249], ["N", 0.8333, 0.6667, 0.4249], ["N", 0.8333, 0.1667, 0.4249], ["Ga", 0.0, 0.5, 0.3825], ["Ga", 0.1667, 0.8333, 0.3825], ["Ga", 0.0, 0.0, 0.3825], ["Ga", 0.1667, 0.3333, 0.3825], ["Ga", 0.3333, 0.6667, 0.3825], ["Ga", 0.3333, 0.1667, 0.3825], ["Ga", 0.5, 0.5, 0.3825], ["Ga", 0.6667, 0.8333, 0.3825], ["Ga", 0.5, 0.0, 0.3825], ["Ga", 0.6667, 0.3333, 0.3825], ["Ga", 0.8333, 0.6667, 0.3825], ["Ga", 0.8333, 0.1667, 0.3825], ["N", 0.1667, 0.6667, 0.3686], ["N", 0.3333, 1.0, 0.3686], ["N", 0.1667, 0.1667, 0.3686], ["N", 0.3333, 0.5, 0.3686], ["N", 0.5, 0.8333, 0.3686], ["N", 0.5, 0.3333, 0.3686], ["N", 0.6667, 0.6667, 0.3686], ["N", 0.8333, 1.0, 0.3686], ["N", 0.6667, 0.1667, 0.3686], ["N", 0.8333, 0.5, 0.3686], ["N", 0.0, 0.8333, 0.3686], ["N", 1.0, 0.3333, 0.3686], ["H", 0.3333, 1.0, 0.3466], ["H", 0.1667, 0.1667, 0.3466], ["H", 0.3333, 0.5, 0.3466], ["H", 0.5, 0.8333, 0.3466], ["H", 0.6667, 0.6667, 0.3466], ["H", 0.6667, 0.1667, 0.3466], ["H", 0.8333, 0.5, 0.3466], ["H", 0.0, 0.8333, 0.3466], ["H", 1.0, 0.3333, 0.3466], ["Ga", 0.9969, 0.4938, 0.9969], ["Ga", 0.2002, 0.8527, 0.9969], ["Ga", 0.0025, 0.9922, 0.9998], ["Ga", 0.1611, 0.3252, 0.0005], ["Ga", 0.336, 0.6643, 0.0063], ["Ga", 0.3392, 0.1687, 0.9999], ["Ga", 0.501, 0.4967, 0.0005], ["Ga", 0.6699, 0.8292, 0.9987], ["Ga", 0.4898, 0.9889, 0.0017], ["Ga", 0.6616, 0.3174, 0.0004], ["Ga", 0.8339, 0.6588, 0.998], ["Ga", 0.8254, 0.157, 0.9955], ["N", 0.1679, 0.667, 0.0105], ["N", 0.3365, 0.0105, 0.0182], ["N", 0.1692, 0.1633, 0.0134], ["N", 0.3315, 0.4942, 0.0133], ["N", 0.5027, 0.8282, 0.0148], ["N", 0.5033, 0.3335, 0.0139], ["N", 0.6685, 0.6613, 0.0137], ["N", 0.8372, 0.9983, 0.0129], ["N", 0.6639, 0.1538, 0.0141], ["N", 0.8311, 0.4902, 0.0125], ["N", 0.0089, 0.8255, 0.0108], ["N", 0.9949, 0.3279, 0.0123], ["Ga", 0.1645, 0.6668, 0.0558], ["Ga", 0.333, 0.0012, 0.0584], ["Ga", 0.1673, 0.1653, 0.0561], ["Ga", 0.3332, 0.498, 0.057], ["Ga", 0.5026, 0.8347, 0.0572], ["Ga", 0.5003, 0.3326, 0.0563], ["Ga", 0.6676, 0.6666, 0.0559], ["Ga", 0.8342, 0.0008, 0.0553], ["Ga", 0.6672, 0.165, 0.0561], ["Ga", 0.833, 0.4988, 0.0554], ["Ga", 0.0014, 0.832, 0.0548], ["Ga", 0.9978, 0.3318, 0.0551], ["N", 0.0, 0.5, 0.0701], ["N", 0.1667, 0.8333, 0.0701], ["N", 0.0, 0.0, 0.0701], ["N", 0.1667, 0.3333, 0.0701], ["N", 0.3333, 0.6667, 0.0701], ["N", 0.3333, 0.1667, 0.0701], ["N", 0.5, 0.5, 0.0701], ["N", 0.6667, 0.8333, 0.0701], ["N", 0.5, 0.0, 0.0701], ["N", 0.6667, 0.3333, 0.0701], ["N", 0.8333, 0.6667, 0.0701], ["N", 0.8333, 0.1667, 0.0701], ["Ga", 0.0, 0.5, 0.1124], ["Ga", 0.1667, 0.8333, 0.1124], ["Ga", 0.0, 0.0, 0.1124], ["Ga", 0.1667, 0.3333, 0.1124], ["Ga", 0.3333, 0.6667, 0.1124], ["Ga", 0.3333, 0.1667, 0.1124], ["Ga", 0.5, 0.5, 0.1124], ["Ga", 0.6667, 0.8333, 0.1124], ["Ga", 0.5, 0.0, 0.1124], ["Ga", 0.6667, 0.3333, 0.1124], ["Ga", 0.8333, 0.6667, 0.1124], ["Ga", 0.8333, 0.1667, 0.1124], ["N", 0.1667, 0.6667, 0.1263], ["N", 0.3333, 1.0, 0.1263], ["N", 0.1667, 0.1667, 0.1263], ["N", 0.3333, 0.5, 0.1263], ["N", 0.5, 0.8333, 0.1263], ["N", 0.5, 0.3333, 0.1263], ["N", 0.6667, 0.6667, 0.1263], ["N", 0.8333, 1.0, 0.1263], ["N", 0.6667, 0.1667, 0.1263], ["N", 0.8333, 0.5, 0.1263], ["N", 0.0, 0.8333, 0.1263], ["N", 1.0, 0.3333, 0.1263], ["Ga", 0.1667, 0.6667, 0.1687], ["Ga", 0.3333, 1.0, 0.1687], ["Ga", 0.1667, 0.1667, 0.1687], ["Ga", 0.3333, 0.5, 0.1687], ["Ga", 0.5, 0.8333, 0.1687], ["Ga", 0.5, 0.3333, 0.1687], ["Ga", 0.6667, 0.6667, 0.1687], ["Ga", 0.8333, 1.0, 0.1687], ["Ga", 0.6667, 0.1667, 0.1687], ["Ga", 0.8333, 0.5, 0.1687], ["Ga", 0.0, 0.8333, 0.1687], ["Ga", 1.0, 0.3333, 0.1687], ["N", 0.0, 0.5, 0.1825], ["N", 0.1667, 0.8333, 0.1825], ["N", 0.0, 0.0, 0.1825], ["N", 0.1667, 0.3333, 0.1825], ["N", 0.3333, 0.6667, 0.1825], ["N", 0.3333, 0.1667, 0.1825], ["N", 0.5, 0.5, 0.1825], ["N", 0.6667, 0.8333, 0.1825], ["N", 0.5, 0.0, 0.1825], ["N", 0.6667, 0.3333, 0.1825], ["N", 0.8333, 0.6667, 0.1825], ["N", 0.8333, 0.1667, 0.1825], ["Ga", 0.0, 0.5, 0.2249], ["Ga", 0.1667, 0.8333, 0.2249], ["Ga", 0.0, 0.0, 0.2249], ["Ga", 0.1667, 0.3333, 0.2249], ["Ga", 0.3333, 0.6667, 0.2249], ["Ga", 0.3333, 0.1667, 0.2249], ["Ga", 0.5, 0.5, 0.2249], ["Ga", 0.6667, 0.8333, 0.2249], ["Ga", 0.5, 0.0, 0.2249], ["Ga", 0.6667, 0.3333, 0.2249], ["Ga", 0.8333, 0.6667, 0.2249], ["Ga", 0.8333, 0.1667, 0.2249], ["N", 0.1667, 0.6667, 0.2387], ["N", 0.3333, 1.0, 0.2387], ["N", 0.1667, 0.1667, 0.2387], ["N", 0.3333, 0.5, 0.2387], ["N", 0.5, 0.8333, 0.2387], ["N", 0.5, 0.3333, 0.2387], ["N", 0.6667, 0.6667, 0.2387], ["N", 0.8333, 1.0, 0.2387], ["N", 0.6667, 0.1667, 0.2387], ["N", 0.8333, 0.5, 0.2387], ["N", 0.0, 0.8333, 0.2387], ["N", 1.0, 0.3333, 0.2387], ["H", 0.3333, 1.0, 0.2608], ["H", 0.1667, 0.1667, 0.2608], ["H", 0.3333, 0.5, 0.2608], ["H", 0.5, 0.8333, 0.2608], ["H", 0.6667, 0.6667, 0.2608], ["H", 0.6667, 0.1667, 0.2608], ["H", 0.8333, 0.5, 0.2608], ["H", 0.0, 0.8333, 0.2608], ["H", 1.0, 0.3333, 0.2608], ["O", 0.1948, 0.3523, 0.6476], ["O", 0.6921, 0.6617, 0.6995], ["N", 0.2867, 0.3295, 0.7789], ["O", 0.8212, 0.4212, 0.7972], ["N", 0.6972, 0.8912, 0.8474], ["Sc", 0.6602, 0.4956, 0.6728], ["O", 0.543, 0.2879, 0.8023], ["O", 0.6614, 0.3293, 0.6494], ["O", 0.2435, 0.8198, 0.9017], ["O", 0.6245, 0.2533, 0.9609], ["O", 0.4429, 0.6743, 0.6922], ["Sc", 0.1369, 0.8411, 0.788], ["N", 0.1682, 0.8346, 0.6477], ["O", 0.6733, 0.3582, 0.854], ["Sc", 0.2114, 0.5156, 0.7028], ["O", 0.3412, 0.9839, 0.8078], ["Sc", 0.6852, 0.0146, 0.6655], ["Sc", 0.9347, 0.9838, 0.7684], ["Sc", 0.0194, 0.3329, 0.9344], ["O", 0.1471, 0.3014, 0.9609], ["Sc", 0.3172, 0.317, 0.6707], ["O", 0.0165, 0.3165, 0.6979], ["O", 0.63, 0.6388, 0.8055], ["O", 0.9727, 0.4682, 0.9564], ["O", 0.129, 0.1346, 0.6921], ["O", 0.482, 0.4908, 0.8558], ["O", 0.493, 0.3344, 0.6956], ["O", 0.6489, 0.5062, 0.7576], ["Sc", 0.2942, 0.5229, 0.7738], ["Sc", 0.7635, 0.1136, 0.7279], ["O", 0.9886, 0.8099, 0.6969], ["O", 0.6363, 0.8065, 0.6473], ["Sc", 0.9514, 0.0873, 0.8728], ["Sc", 0.8531, 0.3662, 0.8682], ["O", 0.1005, 0.4351, 0.7988], ["Si", 0.7528, 0.0532, 0.8274], ["Sc", 0.6588, 0.5367, 0.8792], ["N", 0.1003, 0.9994, 0.7914], ["O", 0.8372, 0.5085, 0.6953], ["Sc", 0.2812, 0.3856, 0.8748], ["O", 0.9852, 0.9648, 0.6474], ["O", 0.8211, 0.6611, 0.6473], ["N", 0.4944, 0.5162, 0.65], ["Sc", 0.8394, 0.9773, 0.94], ["Sc", 0.1644, 0.1555, 0.9389], ["O", 0.7938, 0.61, 0.959], ["O", 0.2982, 0.8837, 0.7568], ["O", 0.846, 0.5595, 0.898], ["Si", 0.6384, 0.854, 0.8851], ["Si", 0.4468, 0.3478, 0.9366], ["Sc", 0.4934, 0.6661, 0.8393], ["Sc", 0.8408, 0.652, 0.7306], ["Sc", 0.6486, 0.6514, 0.939], ["Sc", 0.5025, 0.1635, 0.6764], ["O", 0.3963, 0.0192, 0.8679], ["Sc", 0.1577, 0.5925, 0.8291], ["N", 0.6591, 0.7138, 0.8951], ["O", 0.0261, 0.1555, 0.9117], ["O", 0.8236, 0.2932, 0.7489], ["Sc", 0.325, 0.1682, 0.7918], ["O", 0.379, 0.7008, 0.8041], ["N", 0.6255, 0.0777, 0.812], ["Sc", 0.8579, 0.3394, 0.6734], ["N", 0.5685, 0.0161, 0.749], ["N", 0.3682, 0.1856, 0.9545], ["O", 0.8403, 0.1841, 0.8512], ["Sc", 0.166, 0.731, 0.7303], ["O", 0.4733, 0.4755, 0.9591], ["N", 0.8806, 0.0505, 0.8056], ["O", 0.0155, 0.9909, 0.9595], ["N", 0.0061, 0.926, 0.8616], ["Sc", 0.6189, 0.7717, 0.7215], ["Sc", 0.2379, 0.6353, 0.8913], ["Sc", 0.3241, 0.8276, 0.6681], ["N", 0.8141, 0.1426, 0.9536], ["O", 0.327, 0.179, 0.8367], ["Sc", 0.9853, 0.7002, 0.8692], ["O", 0.81, 0.6426, 0.8444], ["Sc", 0.5149, 0.1669, 0.8383], ["O", 0.6844, 0.1659, 0.6923], ["O", 0.1826, 0.4515, 0.9072], ["N", 0.4389, 0.1762, 0.7501], ["Sc", 0.6965, 0.4749, 0.8154], ["O", 0.362, 0.682, 0.6431], ["N", 0.7473, 0.0089, 0.902], ["O", 0.1624, 0.6597, 0.6895], ["O", 0.493, 0.6178, 0.7541], ["O", 0.2582, 0.3602, 0.7149], ["N", 0.5327, 0.0645, 0.9191], ["Si", 0.0876, 0.2281, 0.7122], ["Si", 0.4852, 0.6603, 0.6585], ["Sc", 0.7949, 0.4545, 0.9357], ["N", 0.7719, 0.7854, 0.7548], ["Sc", 0.6548, 0.2276, 0.7764], ["O", 0.3297, 0.309, 0.9113], ["Sc", 0.9741, 0.4672, 0.7674], ["O", 0.8335, 0.1782, 0.6457], ["N", 0.0005, 0.6714, 0.7569], ["Sc", 0.1512, 0.9819, 0.673], ["Si", 0.7137, 0.1206, 0.9222], ["O", 0.3312, 0.1562, 0.65], ["N", 0.3562, 0.9777, 0.7012], ["Si", 0.4675, 0.1006, 0.9505], ["O", 0.5954, 0.421, 0.9191], ["Sc", 0.4386, 0.3551, 0.7407], ["Sc", 0.9944, 0.6593, 0.6674], ["Si", 0.4207, 0.0229, 0.7368], ["Sc", 0.0977, 0.2404, 0.8081], ["N", 0.0422, 0.5458, 0.8651], ["Sc", 0.4594, 0.9107, 0.7906], ["N", 0.7515, 0.9476, 0.6994], ["O", 0.813, 0.2878, 0.9097], ["Si", 0.6375, 0.642, 0.7704], ["O", 0.9871, 0.1434, 0.7391], ["N", 0.3763, 0.9399, 0.967], ["O", 0.1148, 0.7614, 0.8286], ["N", 0.4651, 0.8119, 0.8846], ["N", 0.1812, 0.5597, 0.7426], ["O", 0.5019, 0.998, 0.6475], ["Sc", 0.8334, 0.8357, 0.6748], ["O", 0.1204, 0.25, 0.8507], ["Sc", 0.2095, 0.9836, 0.8461], ["Sc", 0.8518, 0.8437, 0.8317], ["Si", 0.4122, 0.9288, 0.8947], ["O", 0.2927, 0.5638, 0.8542], ["O", 0.9768, 0.4908, 0.6455], ["N", 0.6749, 0.8163, 0.9591]]}, "structure_after_r2scan": {"lattice_angstrom": [[9.567, 5.524, 0.0], [-9.567, 5.524, 0.0], [0.0, 0.0, 46.195]], "sites_fractional": [["Ga", 0.9984, 0.5009, 0.6066], ["Ga", 0.1655, 0.8362, 0.608], ["Ga", 0.9987, 0.9984, 0.6085], ["Ga", 0.168, 0.3377, 0.6089], ["Ga", 0.3315, 0.6673, 0.6038], ["Ga", 0.3312, 0.1665, 0.6088], ["Ga", 0.4965, 0.5023, 0.6091], ["Ga", 0.6631, 0.8319, 0.6053], ["Ga", 0.4995, 0.0036, 0.6068], ["Ga", 0.6663, 0.3359, 0.609], ["Ga", 0.8315, 0.6687, 0.6072], ["Ga", 0.8366, 0.1733, 0.6065], ["N", 0.1648, 0.6684, 0.5931], ["N", 0.3337, 0.0034, 0.5936], ["N", 0.165, 0.1668, 0.5948], ["N", 0.3334, 0.5013, 0.5925], ["N", 0.5006, 0.8383, 0.5924], ["N", 0.498, 0.3351, 0.5952], ["N", 0.6644, 0.6667, 0.5933], ["N", 0.8318, 0.001, 0.5945], ["N", 0.6665, 0.1704, 0.5937], ["N", 0.8302, 0.5009, 0.5936], ["N", 0.9981, 0.8333, 0.5931], ["N", 0.0028, 0.3367, 0.5933], ["Ga", 0.1658, 0.667, 0.551], ["Ga", 0.3332, 0.0007, 0.5514], ["Ga", 0.1666, 0.1668, 0.5521], ["Ga", 0.3334, 0.4992, 0.5509], ["Ga", 0.5004, 0.8346, 0.5504], ["Ga", 0.4997, 0.3336, 0.5522], ["Ga", 0.6662, 0.6658, 0.5511], ["Ga", 0.8338, 0.0003, 0.5515], ["Ga", 0.6665, 0.1676, 0.5514], ["Ga", 0.8324, 0.4999, 0.5514], ["Ga", 0.9997, 0.8332, 0.5513], ["Ga", 0.0013, 0.3342, 0.5512], ["N", 0.0, 0.5, 0.5373], ["N", 0.1667, 0.8333, 0.5373], ["N", 0.0, 0.0, 0.5373], ["N", 0.1667, 0.3333, 0.5373], ["N", 0.3333, 0.6667, 0.5373], ["N", 0.3333, 0.1667, 0.5373], ["N", 0.5, 0.5, 0.5373], ["N", 0.6667, 0.8333, 0.5373], ["N", 0.5, 0.0, 0.5373], ["N", 0.6667, 0.3333, 0.5373], ["N", 0.8333, 0.6667, 0.5373], ["N", 0.8333, 0.1667, 0.5373], ["Ga", 0.0, 0.5, 0.4949], ["Ga", 0.1667, 0.8333, 0.4949], ["Ga", 0.0, 0.0, 0.4949], ["Ga", 0.1667, 0.3333, 0.4949], ["Ga", 0.3333, 0.6667, 0.4949], ["Ga", 0.3333, 0.1667, 0.4949], ["Ga", 0.5, 0.5, 0.4949], ["Ga", 0.6667, 0.8333, 0.4949], ["Ga", 0.5, 0.0, 0.4949], ["Ga", 0.6667, 0.3333, 0.4949], ["Ga", 0.8333, 0.6667, 0.4949], ["Ga", 0.8333, 0.1667, 0.4949], ["N", 0.1667, 0.6667, 0.4811], ["N", 0.3333, 1.0, 0.4811], ["N", 0.1667, 0.1667, 0.4811], ["N", 0.3333, 0.5, 0.4811], ["N", 0.5, 0.8333, 0.4811], ["N", 0.5, 0.3333, 0.4811], ["N", 0.6667, 0.6667, 0.4811], ["N", 0.8333, 1.0, 0.4811], ["N", 0.6667, 0.1667, 0.4811], ["N", 0.8333, 0.5, 0.4811], ["N", 0.0, 0.8333, 0.4811], ["N", 1.0, 0.3333, 0.4811], ["Ga", 0.1667, 0.6667, 0.4387], ["Ga", 0.3333, 1.0, 0.4387], ["Ga", 0.1667, 0.1667, 0.4387], ["Ga", 0.3333, 0.5, 0.4387], ["Ga", 0.5, 0.8333, 0.4387], ["Ga", 0.5, 0.3333, 0.4387], ["Ga", 0.6667, 0.6667, 0.4387], ["Ga", 0.8333, 1.0, 0.4387], ["Ga", 0.6667, 0.1667, 0.4387], ["Ga", 0.8333, 0.5, 0.4387], ["Ga", 0.0, 0.8333, 0.4387], ["Ga", 1.0, 0.3333, 0.4387], ["N", 0.0, 0.5, 0.4249], ["N", 0.1667, 0.8333, 0.4249], ["N", 0.0, 0.0, 0.4249], ["N", 0.1667, 0.3333, 0.4249], ["N", 0.3333, 0.6667, 0.4249], ["N", 0.3333, 0.1667, 0.4249], ["N", 0.5, 0.5, 0.4249], ["N", 0.6667, 0.8333, 0.4249], ["N", 0.5, 0.0, 0.4249], ["N", 0.6667, 0.3333, 0.4249], ["N", 0.8333, 0.6667, 0.4249], ["N", 0.8333, 0.1667, 0.4249], ["Ga", 0.0, 0.5, 0.3825], ["Ga", 0.1667, 0.8333, 0.3825], ["Ga", 0.0, 0.0, 0.3825], ["Ga", 0.1667, 0.3333, 0.3825], ["Ga", 0.3333, 0.6667, 0.3825], ["Ga", 0.3333, 0.1667, 0.3825], ["Ga", 0.5, 0.5, 0.3825], ["Ga", 0.6667, 0.8333, 0.3825], ["Ga", 0.5, 0.0, 0.3825], ["Ga", 0.6667, 0.3333, 0.3825], ["Ga", 0.8333, 0.6667, 0.3825], ["Ga", 0.8333, 0.1667, 0.3825], ["N", 0.1667, 0.6667, 0.3686], ["N", 0.3333, 1.0, 0.3686], ["N", 0.1667, 0.1667, 0.3686], ["N", 0.3333, 0.5, 0.3686], ["N", 0.5, 0.8333, 0.3686], ["N", 0.5, 0.3333, 0.3686], ["N", 0.6667, 0.6667, 0.3686], ["N", 0.8333, 1.0, 0.3686], ["N", 0.6667, 0.1667, 0.3686], ["N", 0.8333, 0.5, 0.3686], ["N", 0.0, 0.8333, 0.3686], ["N", 1.0, 0.3333, 0.3686], ["H", 0.3333, 1.0, 0.3466], ["H", 0.1667, 0.1667, 0.3466], ["H", 0.3333, 0.5, 0.3466], ["H", 0.5, 0.8333, 0.3466], ["H", 0.6667, 0.6667, 0.3466], ["H", 0.6667, 0.1667, 0.3466], ["H", 0.8333, 0.5, 0.3466], ["H", 0.0, 0.8333, 0.3466], ["H", 1.0, 0.3333, 0.3466], ["Ga", 0.9966, 0.4956, 0.9973], ["Ga", 0.2, 0.855, 0.9966], ["Ga", 0.0023, 0.9947, 0.9998], ["Ga", 0.1607, 0.3272, 0.0007], ["Ga", 0.3363, 0.6662, 0.0059], ["Ga", 0.339, 0.1706, 0.9996], ["Ga", 0.5008, 0.4982, 0.0008], ["Ga", 0.6706, 0.8318, 0.9991], ["Ga", 0.4896, 0.9918, 0.0018], ["Ga", 0.662, 0.32, 0.0005], ["Ga", 0.8334, 0.6603, 0.9984], ["Ga", 0.8258, 0.1592, 0.9956], ["N", 0.1683, 0.6692, 0.0108], ["N", 0.3358, 0.0122, 0.0183], ["N", 0.1697, 0.1652, 0.0135], ["N", 0.3314, 0.4962, 0.0137], ["N", 0.5024, 0.8309, 0.0148], ["N", 0.503, 0.3347, 0.0141], ["N", 0.668, 0.6626, 0.0142], ["N", 0.838, 0.0009, 0.0134], ["N", 0.6639, 0.1561, 0.0142], ["N", 0.8307, 0.4916, 0.0129], ["N", 0.0087, 0.8278, 0.0109], ["N", 0.9948, 0.3297, 0.0127], ["Ga", 0.1646, 0.6673, 0.0556], ["Ga", 0.3329, 0.0015, 0.0582], ["Ga", 0.1674, 0.1655, 0.0558], ["Ga", 0.3331, 0.4981, 0.0568], ["Ga", 0.5024, 0.8348, 0.057], ["Ga", 0.5002, 0.3326, 0.0562], ["Ga", 0.6675, 0.6666, 0.0559], ["Ga", 0.8344, 0.0014, 0.0553], ["Ga", 0.6672, 0.1651, 0.0559], ["Ga", 0.8326, 0.4989, 0.0554], ["Ga", 0.0016, 0.8325, 0.0545], ["Ga", 0.9977, 0.332, 0.0551], ["N", 0.0, 0.5, 0.0701], ["N", 0.1667, 0.8333, 0.0701], ["N", 0.0, 0.0, 0.0701], ["N", 0.1667, 0.3333, 0.0701], ["N", 0.3333, 0.6667, 0.0701], ["N", 0.3333, 0.1667, 0.0701], ["N", 0.5, 0.5, 0.0701], ["N", 0.6667, 0.8333, 0.0701], ["N", 0.5, 0.0, 0.0701], ["N", 0.6667, 0.3333, 0.0701], ["N", 0.8333, 0.6667, 0.0701], ["N", 0.8333, 0.1667, 0.0701], ["Ga", 0.0, 0.5, 0.1124], ["Ga", 0.1667, 0.8333, 0.1124], ["Ga", 0.0, 0.0, 0.1124], ["Ga", 0.1667, 0.3333, 0.1124], ["Ga", 0.3333, 0.6667, 0.1124], ["Ga", 0.3333, 0.1667, 0.1124], ["Ga", 0.5, 0.5, 0.1124], ["Ga", 0.6667, 0.8333, 0.1124], ["Ga", 0.5, 0.0, 0.1124], ["Ga", 0.6667, 0.3333, 0.1124], ["Ga", 0.8333, 0.6667, 0.1124], ["Ga", 0.8333, 0.1667, 0.1124], ["N", 0.1667, 0.6667, 0.1263], ["N", 0.3333, 1.0, 0.1263], ["N", 0.1667, 0.1667, 0.1263], ["N", 0.3333, 0.5, 0.1263], ["N", 0.5, 0.8333, 0.1263], ["N", 0.5, 0.3333, 0.1263], ["N", 0.6667, 0.6667, 0.1263], ["N", 0.8333, 1.0, 0.1263], ["N", 0.6667, 0.1667, 0.1263], ["N", 0.8333, 0.5, 0.1263], ["N", 0.0, 0.8333, 0.1263], ["N", 1.0, 0.3333, 0.1263], ["Ga", 0.1667, 0.6667, 0.1687], ["Ga", 0.3333, 1.0, 0.1687], ["Ga", 0.1667, 0.1667, 0.1687], ["Ga", 0.3333, 0.5, 0.1687], ["Ga", 0.5, 0.8333, 0.1687], ["Ga", 0.5, 0.3333, 0.1687], ["Ga", 0.6667, 0.6667, 0.1687], ["Ga", 0.8333, 1.0, 0.1687], ["Ga", 0.6667, 0.1667, 0.1687], ["Ga", 0.8333, 0.5, 0.1687], ["Ga", 0.0, 0.8333, 0.1687], ["Ga", 1.0, 0.3333, 0.1687], ["N", 0.0, 0.5, 0.1825], ["N", 0.1667, 0.8333, 0.1825], ["N", 0.0, 0.0, 0.1825], ["N", 0.1667, 0.3333, 0.1825], ["N", 0.3333, 0.6667, 0.1825], ["N", 0.3333, 0.1667, 0.1825], ["N", 0.5, 0.5, 0.1825], ["N", 0.6667, 0.8333, 0.1825], ["N", 0.5, 0.0, 0.1825], ["N", 0.6667, 0.3333, 0.1825], ["N", 0.8333, 0.6667, 0.1825], ["N", 0.8333, 0.1667, 0.1825], ["Ga", 0.0, 0.5, 0.2249], ["Ga", 0.1667, 0.8333, 0.2249], ["Ga", 0.0, 0.0, 0.2249], ["Ga", 0.1667, 0.3333, 0.2249], ["Ga", 0.3333, 0.6667, 0.2249], ["Ga", 0.3333, 0.1667, 0.2249], ["Ga", 0.5, 0.5, 0.2249], ["Ga", 0.6667, 0.8333, 0.2249], ["Ga", 0.5, 0.0, 0.2249], ["Ga", 0.6667, 0.3333, 0.2249], ["Ga", 0.8333, 0.6667, 0.2249], ["Ga", 0.8333, 0.1667, 0.2249], ["N", 0.1667, 0.6667, 0.2387], ["N", 0.3333, 1.0, 0.2387], ["N", 0.1667, 0.1667, 0.2387], ["N", 0.3333, 0.5, 0.2387], ["N", 0.5, 0.8333, 0.2387], ["N", 0.5, 0.3333, 0.2387], ["N", 0.6667, 0.6667, 0.2387], ["N", 0.8333, 1.0, 0.2387], ["N", 0.6667, 0.1667, 0.2387], ["N", 0.8333, 0.5, 0.2387], ["N", 0.0, 0.8333, 0.2387], ["N", 1.0, 0.3333, 0.2387], ["H", 0.3333, 1.0, 0.2608], ["H", 0.1667, 0.1667, 0.2608], ["H", 0.3333, 0.5, 0.2608], ["H", 0.5, 0.8333, 0.2608], ["H", 0.6667, 0.6667, 0.2608], ["H", 0.6667, 0.1667, 0.2608], ["H", 0.8333, 0.5, 0.2608], ["H", 0.0, 0.8333, 0.2608], ["H", 1.0, 0.3333, 0.2608], ["O", 0.1939, 0.3544, 0.6475], ["O", 0.6943, 0.6712, 0.6998], ["N", 0.2767, 0.3366, 0.7807], ["O", 0.8204, 0.4335, 0.798], ["N", 0.7054, 0.9049, 0.8478], ["Sc", 0.6621, 0.5039, 0.6737], ["O", 0.5415, 0.3014, 0.8032], ["O", 0.6618, 0.3364, 0.6498], ["O", 0.2478, 0.8288, 0.9022], ["O", 0.625, 0.2576, 0.9613], ["O", 0.4448, 0.6842, 0.6925], ["Sc", 0.1373, 0.8506, 0.7895], ["N", 0.1693, 0.8415, 0.6483], ["O", 0.6746, 0.3719, 0.8548], ["Sc", 0.2126, 0.5267, 0.704], ["O", 0.3401, 0.9994, 0.8084], ["Sc", 0.6859, 0.0227, 0.6664], ["Sc", 0.9352, 0.9947, 0.7698], ["Sc", 0.0223, 0.3405, 0.9341], ["O", 0.1473, 0.3074, 0.9613], ["Sc", 0.3174, 0.3245, 0.6713], ["O", 0.0181, 0.3266, 0.6987], ["O", 0.6237, 0.6398, 0.8057], ["O", 0.972, 0.4722, 0.9573], ["O", 0.1302, 0.1425, 0.6933], ["O", 0.4876, 0.5075, 0.8575], ["O", 0.4936, 0.3415, 0.6962], ["O", 0.6506, 0.5151, 0.7572], ["Sc", 0.2946, 0.5345, 0.775], ["Sc", 0.7618, 0.1234, 0.7291], ["O", 0.9897, 0.8179, 0.6976], ["O", 0.6383, 0.8141, 0.6478], ["Sc", 0.9509, 0.0991, 0.8731], ["Sc", 0.8545, 0.3794, 0.869], ["O", 0.1006, 0.451, 0.7998], ["Si", 0.7531, 0.0662, 0.828], ["Sc", 0.6645, 0.5516, 0.8797], ["N", 0.087, 0.9969, 0.7957], ["O", 0.8377, 0.5159, 0.6958], ["Sc", 0.2845, 0.3958, 0.8747], ["O", 0.9881, 0.9725, 0.6479], ["O", 0.8225, 0.668, 0.6478], ["N", 0.495, 0.5235, 0.6506], ["Sc", 0.8378, 0.9792, 0.9395], ["Sc", 0.1639, 0.1621, 0.9385], ["O", 0.7929, 0.6117, 0.9599], ["O", 0.2978, 0.8968, 0.7578], ["O", 0.8483, 0.5647, 0.8984], ["Si", 0.644, 0.8649, 0.8852], ["Si", 0.447, 0.3542, 0.9368], ["Sc", 0.4953, 0.6783, 0.8393], ["Sc", 0.842, 0.6622, 0.7314], ["Sc", 0.6491, 0.6558, 0.9396], ["Sc", 0.5038, 0.172, 0.677], ["O", 0.3988, 0.0291, 0.8684], ["Sc", 0.162, 0.6075, 0.8299], ["N", 0.6704, 0.7304, 0.8971], ["O", 0.0258, 0.1648, 0.9124], ["O", 0.822, 0.3036, 0.7498], ["Sc", 0.3241, 0.1837, 0.7936], ["O", 0.3809, 0.7149, 0.805], ["N", 0.6246, 0.0908, 0.8131], ["Sc", 0.8591, 0.3468, 0.6741], ["N", 0.5675, 0.0302, 0.7501], ["N", 0.3689, 0.1917, 0.955], ["O", 0.8395, 0.1967, 0.852], ["Sc", 0.1669, 0.7439, 0.7313], ["O", 0.473, 0.48, 0.96], ["N", 0.8817, 0.0689, 0.8058], ["O", 0.0157, 0.998, 0.9598], ["N", 0.0097, 0.9399, 0.8634], ["Sc", 0.6197, 0.7791, 0.7222], ["Sc", 0.2411, 0.6442, 0.8915], ["Sc", 0.3259, 0.8353, 0.669], ["N", 0.8141, 0.1455, 0.9543], ["O", 0.3292, 0.1935, 0.8386], ["Sc", 0.9897, 0.7129, 0.87], ["O", 0.8147, 0.6594, 0.8452], ["Sc", 0.5158, 0.1805, 0.8392], ["O", 0.6852, 0.174, 0.693], ["O", 0.1875, 0.4623, 0.9082], ["N", 0.4339, 0.1864, 0.7514], ["Sc", 0.6973, 0.4875, 0.8167], ["O", 0.3624, 0.6887, 0.6436], ["N", 0.7495, 0.0196, 0.9024], ["O", 0.1639, 0.6705, 0.6905], ["O", 0.4911, 0.6202, 0.7542], ["O", 0.259, 0.3697, 0.7155], ["N", 0.5343, 0.071, 0.9195], ["Si", 0.0883, 0.2375, 0.7129], ["Si", 0.4864, 0.6683, 0.659], ["Sc", 0.7956, 0.459, 0.9357], ["N", 0.77, 0.7951, 0.756], ["Sc", 0.652, 0.2405, 0.7769], ["O", 0.3299, 0.317, 0.9119], ["Sc", 0.9718, 0.477, 0.7684], ["O", 0.8342, 0.1851, 0.6462], ["N", 0.0008, 0.683, 0.7579], ["Sc", 0.1526, 0.9901, 0.6741], ["Si", 0.7155, 0.1286, 0.9228], ["O", 0.3321, 0.1639, 0.6505], ["N", 0.3558, 0.9876, 0.7019], ["Si", 0.4683, 0.1062, 0.9504], ["O", 0.5964, 0.4298, 0.9197], ["Sc", 0.4392, 0.3657, 0.7406], ["Sc", 0.9957, 0.6663, 0.6683], ["Si", 0.419, 0.035, 0.7377], ["Sc", 0.0911, 0.2575, 0.8091], ["N", 0.0462, 0.5571, 0.8661], ["Sc", 0.4588, 0.9248, 0.7917], ["N", 0.7527, 0.9559, 0.7004], ["O", 0.8156, 0.2959, 0.9106], ["Si", 0.6364, 0.6478, 0.7707], ["O", 0.9886, 0.154, 0.7401], ["N", 0.3761, 0.946, 0.9674], ["O", 0.1201, 0.7749, 0.8304], ["N", 0.47, 0.821, 0.8845], ["N", 0.1829, 0.5724, 0.7436], ["O", 0.5023, 0.0047, 0.6481], ["Sc", 0.8355, 0.8444, 0.6754], ["O", 0.1188, 0.2627, 0.8518], ["Sc", 0.2106, 0.9961, 0.8468], ["Sc", 0.8682, 0.8637, 0.8314], ["Si", 0.4155, 0.9366, 0.8944], ["O", 0.2953, 0.5735, 0.8547], ["O", 0.9779, 0.4984, 0.6461], ["N", 0.6759, 0.8199, 0.9599]]}, "definitions": "The barrier for holes is the channel's valence edge less the insulator's, and that for electrons is the insulator's conduction edge less the channel's. By our own rule, the glass's valence edge passes over one filled level for every 20 anions, which in oxides usually puts it 0.2 to 0.7 eV under the highest, and with nitrogen can put it further. Its conduction edge passes over up to as many empty levels that are spread over fewer than ten atoms.", "run_times": ["r²SCAN and HSE06 on the channel's crystal (4 atoms): 11 s on 16 vCPUs (Intel Xeon).", "melt, quench and vibrations of the glass with PET-MAD, 6 runs (110 atoms): 1,286 to 1,954 s each on 4 vCPUs (AMD EPYC, Intel Xeon).", "r²SCAN relaxation of the glass in the DFT code, 6 runs (110 atoms): 197 to 553 s each on 16 vCPUs (Intel Xeon).", "levels of the glass in the DFT code, once with HSE06 and twice with dielectric-dependent PBE0, 6 runs (110 atoms): 325 to 717 s each on 16 vCPUs (Intel Xeon).", "melt and quench of the insulator on the channel with PET-MAD, 10 runs (295 atoms): 1,172 to 1,788 s each on 16 vCPUs (AMD EPYC).", "r²SCAN relaxation of the stack in the DFT code, 10 runs (385 atoms): 402 to 968 s each on 16 vCPUs (Intel Xeon)."]}